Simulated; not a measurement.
{"material": "amorphous Ge₁₃Te₅₂S₃₅", "family": "selector and phase-change alloys", "design": {"base": "Te", "second": "Ge", "second_percent": 13, "third": "S", "third_percent": 35, "fourth": null, "fourth_percent": 0}, "nominal_atomic_percent": {"Ge": 13.0, "S": 35.0, "Te": 52.0}, "method": "One cell of this glass, which learned potentials quenched from the melt and DFT then relaxed. One cell's values scatter about the glass's. The melts were cooled under a load, which was chosen to bring six trial glasses near their measured densities. So fast a quench leaves more disorder than a real glass has, and the composition may really crystallise or unmix. VASP then calculated the cells in r²SCAN+rVV10 at one k-point, without spin. A cell counts as relaxed if no force is over 0.15 eV/Å. A learned potential proposes how the ions follow a strain or a field, and directions in which it slides are pinned. That can leave one cell's modulus a fifth too high. The moduli are Voigt's averages, an upper bound. Neighbours are counted within 0.4 Å of the sum of their covalent radii but not across four-membered rings, and their means are over the atoms. The mean bond length averages each kind of bond's median. The formation energy is from the elements' crystals and molecules, whose runs had their own cutoff and k-meshes, with no correction. The electrons' responses are plain r²SCAN's. The spectrum is of independent electrons on a finer mesh, with the empty bands raised by HSE06's shift. Tauc's line is fitted where α is 100,000 to 400,000 per cm. The index is at 1550 nm, from that spectrum alone. The index leaves out the defects' absorption, below the Tauc gap or under 0.25 eV in r²SCAN. A nearly gapless cell's index can be a fifth from the others'.", "check_against_measurements": {"summary": "Against measurements on chalcogenide films and glasses, this method's mean error, and its root-mean-square error in a change, were: density 3% low and 4% (32 cases, and 1 with no value); Young's modulus 14% low and 20% (32 cases); index 7% high and 11% (18 cases); dielectric constant κ 4% high and 24% (8 cases, and 2 with no value); Tauc gap 22% low and 29% (27 cases). Over amorphous materials of all sorts, they were 1% high and 2% for 50 bond lengths, and 1% high and 13% for 53 coordination numbers. Between like materials the Tauc gap did no better than predicting no change. There were too few cases to judge dielectric constant κ. No formation energy or thermal conductivity was compared.", "properties": {"density": {"bar": "met", "least_change_taken_as_resolved": "10%"}, "Young's modulus": {"bar": "missed, with an error in a change of 20%, against a bar of 13% and 44% for predicting no change", "least_change_taken_as_resolved": "22%"}, "refractive index": {"bar": "missed, with an error in a change of 11%, against a bar of 3.5% and 22% for predicting no change", "least_change_taken_as_resolved": "13%"}, "mean bond length": {"bar": "missed, with an error in a change of 2.7% among films, against a bar of 2% and 22% for predicting no change", "least_change_taken_as_resolved": "4%"}, "mean coordination number": {"bar": "missed, with an error in a change of 13% (15% among films), against a bar of 10% and 69% for predicting no change", "least_change_taken_as_resolved": "17%"}}, "failed": {"Tauc gap, between like materials": "an error in a change of 29%, against a bar of 9% and 24% for predicting no change"}}, "atoms_in_the_cell": {"Ge": 13, "S": 35, "Te": 52}, "density_g_per_cm3": 4.567, "youngs_modulus_gpa": 19.6, "mean_coordination": 2.36, "mean_bond_length_angstrom": 2.509, "formation_energy_ev_per_atom": -0.029, "bulk_modulus_gpa": 16.117, "shear_modulus_gpa": 7.554, "failures": [], "structure_from_the_learned_potential": {"cubic_cell_side_angstrom": 14.583, "positions_angstrom": {"Ge": [[13.159, 3.504, 10.158], [13.385, 3.356, 1.193], [1.204, 14.488, 6.539], [1.154, 4.366, 14.427], [2.292, 6.043, 5.782], [2.006, 9.034, 7.729], [10.308, 4.706, 8.981], [1.039, 1.453, 9.433], [13.322, 13.702, 4.332], [7.209, 5.319, 8.049], [12.015, 6.413, 11.549], [0.759, 11.206, 5.45], [11.538, 1.69, 2.593]], "S": [[13.806, 11.549, 3.888], [14.119, 1.712, 11.025], [9.632, 1.585, 3.701], [0.292, 9.192, 6.297], [6.023, 3.439, 8.334], [7.668, 5.977, 10.148], [11.337, 6.658, 9.37], [14.007, 7.328, 11.773], [8.864, 4.367, 10.636], [1.592, 13.929, 9.788], [2.878, 7.567, 4.257], [12.194, 4.247, 12.009], [11.484, 2.835, 8.827], [0.002, 4.811, 9.092], [10.562, 7.166, 12.987], [4.935, 6.506, 12.742], [11.464, 2.451, 0.492], [3.38, 0.154, 6.746], [10.118, 7.828, 3.656], [3.799, 4.392, 5.837], [2.693, 5.28, 1.128], [1.588, 4.621, 12.271], [12.57, 14.297, 2.318], [2.354, 6.83, 7.883], [2.848, 11.228, 4.726], [0.093, 1.614, 7.433], [0.313, 5.094, 5.368], [6.136, 6.95, 7.052], [13.827, 5.375, 0.421], [0.443, 12.488, 7.23], [2.773, 2.844, 9.534], [12.996, 3.182, 3.381], [0.688, 0.204, 4.4], [9.191, 4.909, 7.066], [0.625, 2.269, 0.468]], "Te": [[7.338, 9.407, 1.559], [5.016, 7.933, 1.077], [7.595, 10.573, 8.282], [7.775, 1.534, 0.745], [1.651, 10.021, 10.151], [7.716, 8.173, 12.802], [10.742, 1.767, 5.88], [3.103, 10.435, 1.025], [3.985, 13.862, 9.037], [6.771, 14.168, 7.563], [5.542, 8.272, 9.303], [1.262, 13.442, 12.821], [12.254, 7.934, 4.831], [9.076, 8.682, 6.813], [11.989, 13.06, 12.537], [11.536, 13.774, 6.221], [13.623, 9.654, 10.771], [8.113, 11.846, 4.722], [1.27, 12.702, 0.916], [3.929, 12.881, 12.217], [5.411, 9.623, 12.0], [8.01, 4.09, 14.343], [13.404, 5.824, 7.152], [3.252, 2.843, 11.886], [8.352, 5.265, 2.207], [12.174, 9.539, 0.807], [1.245, 8.745, 14.527], [10.289, 11.749, 9.137], [9.867, 13.14, 0.934], [3.347, 0.127, 1.668], [6.613, 9.496, 4.247], [4.735, 4.35, 0.207], [9.714, 10.157, 12.791], [12.92, 12.703, 9.948], [5.475, 12.99, 1.717], [10.498, 0.737, 12.199], [8.074, 12.26, 13.542], [5.079, 6.678, 3.571], [14.29, 8.531, 2.315], [10.262, 10.93, 2.536], [6.652, 1.732, 11.221], [6.632, 11.875, 10.839], [8.682, 0.067, 10.101], [5.165, 2.525, 2.577], [4.008, 10.407, 6.742], [2.851, 2.988, 4.093], [5.999, 13.57, 4.488], [3.916, 6.303, 10.594], [6.525, 2.072, 6.394], [5.774, 0.379, 13.406], [11.448, 10.033, 7.076], [10.529, 7.078, 1.328]]}}, "structure_relaxed_by_dft": {"cubic_cell_side_angstrom": 14.68, "positions_angstrom": {"Ge": [[13.307, 3.51, 10.203], [13.414, 3.427, 1.129], [1.239, 14.524, 6.626], [1.093, 4.449, 14.471], [2.31, 6.197, 5.693], [2.031, 9.144, 7.682], [10.395, 4.72, 9.085], [1.087, 1.385, 9.566], [13.418, 13.845, 4.358], [7.242, 5.287, 8.123], [12.202, 6.458, 11.521], [0.663, 11.288, 5.471], [11.623, 1.728, 2.587]], "S": [[13.812, 11.658, 3.913], [14.236, 1.718, 11.133], [9.722, 1.663, 3.72], [0.285, 9.228, 6.275], [6.0, 3.438, 8.313], [7.593, 5.854, 10.288], [11.425, 6.693, 9.386], [14.226, 7.313, 11.689], [8.951, 4.382, 10.757], [1.523, 13.904, 9.955], [2.899, 7.723, 4.168], [12.296, 4.299, 12.033], [11.604, 2.867, 8.874], [0.079, 4.79, 9.126], [10.961, 7.432, 13.058], [4.974, 6.641, 12.747], [11.501, 2.467, 0.463], [3.377, 0.033, 7.022], [9.951, 7.802, 3.919], [3.858, 4.558, 5.756], [2.57, 5.367, 1.176], [1.649, 4.672, 12.333], [12.705, 14.452, 2.317], [2.446, 6.937, 7.803], [2.733, 11.382, 4.669], [0.136, 1.553, 7.56], [0.352, 5.145, 5.365], [6.265, 6.966, 7.099], [13.836, 5.449, 0.33], [0.357, 12.543, 7.277], [2.894, 2.662, 9.731], [13.058, 3.269, 3.338], [0.732, 0.186, 4.471], [9.239, 4.882, 7.175], [0.566, 2.35, 0.384]], "Te": [[7.487, 9.754, 1.636], [5.302, 8.025, 1.083], [7.619, 10.553, 8.11], [7.832, 1.619, 0.709], [1.693, 10.029, 10.148], [8.386, 8.078, 12.643], [10.869, 1.873, 5.866], [3.211, 10.446, 0.989], [3.873, 13.63, 9.395], [7.037, 14.389, 7.541], [5.541, 8.312, 9.291], [1.312, 13.281, 12.913], [12.15, 7.872, 5.011], [9.201, 8.571, 7.088], [12.003, 13.164, 12.596], [11.591, 13.953, 6.214], [13.766, 9.628, 10.794], [8.152, 12.064, 4.85], [1.394, 12.703, 0.938], [4.021, 12.802, 12.287], [5.767, 9.41, 12.032], [7.927, 4.2, 14.391], [13.545, 5.816, 7.173], [3.282, 2.83, 12.12], [8.063, 5.25, 2.265], [12.114, 9.506, 1.012], [1.176, 8.852, 0.03], [10.325, 11.898, 9.075], [9.848, 13.328, 0.936], [3.353, 0.094, 1.731], [6.75, 9.694, 4.303], [4.585, 4.403, 0.282], [9.932, 10.423, 12.906], [12.894, 12.766, 9.996], [5.497, 13.068, 1.842], [10.513, 0.764, 12.338], [8.065, 12.361, 13.565], [5.094, 6.685, 3.496], [14.364, 8.516, 2.364], [10.361, 11.187, 2.605], [6.643, 1.768, 11.297], [6.714, 11.791, 10.856], [8.692, 0.157, 10.232], [5.068, 2.607, 2.584], [3.96, 10.658, 6.641], [2.87, 2.963, 4.225], [5.92, 13.694, 4.688], [4.07, 6.276, 10.613], [6.546, 2.114, 6.372], [5.857, 0.441, 13.547], [11.419, 10.212, 6.952], [10.229, 7.11, 1.616]]}}, "run_times": ["melt and quench on a learned NEP in LAMMPS, and an anneal on PET-MAD-S 1.6, 6 runs (100 atoms): 1,082 to 1,333 s each on 4 vCPUs (AMD EPYC).", "r²SCAN+rVV10 relaxation in VASP, 6 runs (100 atoms): 781 to 1,694 s each on 16 vCPUs (AMD EPYC, Intel Xeon).", "r²SCAN response to a field in VASP, with no result, 2 runs: 171 to 184 s each on 16 vCPUs (AMD EPYC).", "r²SCAN+rVV10 elastic constants in VASP, 6 runs (100 atoms): 1,183 to 1,675 s each on 16 vCPUs (AMD EPYC, Intel Xeon).", "HSE06 levels in VASP, 4 runs (100 atoms): 162 to 229 s each on 16 vCPUs (AMD EPYC, Intel Xeon).", "r²SCAN optical spectrum in VASP, 4 runs (100 atoms): 566 to 1,034 s each on 16 vCPUs (AMD EPYC, Intel Xeon).", "r²SCAN response to a field in VASP, 2 runs (100 atoms): 3,212 to 6,219 s each on 16 vCPUs (AMD EPYC).", "r²SCAN+rVV10 force constants in VASP, 2 runs (100 atoms): 552 to 913 s each on 16 vCPUs (AMD EPYC, Intel Xeon)."]}